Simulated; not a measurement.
{"formula": "KNiCl3", "space_group": "P6_3cm", "property": "band gap", "method": {"name": "HSE06, without phonons or spin–orbit coupling", "program": "dft", "known_error": "In our tests on 44 magnetic insulators of 3d metals, HSE06 missed the measured gap, mostly an edge of absorption, by 0.7 eV on average, and was usually too wide."}, "notes": ["Excitations within a partly filled d shell can absorb light far below this gap.", "The remaining notes are on the crystal's structure and ground state.", "r²SCAN+U can choose the wrong magnetic order, or give one to a crystal that really has none."], "caution": "The crystal's structure or ground state is in some doubt; see the notes after the results.", "structure": {"cell": {"a": 11.813, "c": 5.988}, "sites": [["K", "6c", 0.3355, 0, 0], ["Ni", "2a", 0, 0, 0.1587], ["Ni", "4b", "1/3", "2/3", 0.3157], ["Cl", "6c", 0.1604, 0, 0.4058], ["Cl", "12d", 0.1737, 0.5056, 0.5677]], "relaxed_in": "r²SCAN+U (U = 2.4 eV on Ni)", "starting_structure": "a measured one from the Crystallography Open Database"}, "values": {"band_gap_eV": 4.47, "gap_type": "indirect", "valence_top_at": "Γ", "conduction_bottom_at": "L", "least_direct_gap_eV": 4.5, "least_direct_gap_at": "M", "sizes_of_the_largest_moments_within_atomic_spheres_μB": {"Ni": 1.68}}, "ground_state": {"method": "r²SCAN+U", "program": "dft", "energy_above_hull_meV_per_atom": 0, "band_gap_eV": 3.41, "magnetic_order": "antiferromagnetic"}, "notes_on_the_results": {"notes": ["The remaining notes are on the crystal's structure and ground state.", "In rougher runs, whose k-points may differ, another magnetic order lies only 2.3 meV per Ni above the one that is given, and has a gap in r²SCAN+U that is about 0.3 eV narrower."]}, "run_times": {"this_property": ["HSE06 single point (30 atoms, 16 k-points, spin-polarised): 82 s on 32 vCPUs (AMD EPYC)."]}}